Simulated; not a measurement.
{"formula": "HfCo6Si4", "space_group": "P-6m2", "property": "altermagnetism and spin splitting", "method": {"name": "r²SCAN", "program": "dft", "known_error": "Its classing of a given order agreed with a second analysis for all 137 antiferromagnets in our tests, so it is as sure as the calculated order and structure."}, "notes": ["The values leave out spin–orbit coupling.", "The remaining notes are on the crystal's structure and ground state.", "r²SCAN puts the magnetic metals Cr, Fe and Co too low in energy beside many of their compounds, so one that has been made can seem unstable, most of all where that element is among its competing phases.", "r²SCAN can give a metal moments that are too large, or that the real one lacks, and can choose the wrong order."], "values": {"is_altermagnet": false, "largest_spin_moment_within_a_sphere_μB": 0.69}, "structure": {"cell": {"a": 6.472, "c": 3.53}, "sites": [["Hf", "1a", 0, 0, 0], ["Co", "3j", 0.5339, 0.4661, 0], ["Co", "3k", 0.2025, 0.7975, 0.5], ["Si", "1c", "1/3", "2/3", 0], ["Si", "3k", 0.8029, 0.1971, 0.5]], "relaxed_in": "r²SCAN", "starting_structure": "a guess, made by putting other elements into a structure that a learned potential had relaxed, and scaling its cell"}, "ground_state": {"method": "r²SCAN", "program": "dft", "energy_above_hull_meV_per_atom": 9, "magnetic_order": "antiferromagnetic"}, "notes_on_the_results": {"notes": ["In the calculated order, spins are parallel out to 2.54 Å, and opposed in all of the Co2–Co2 pairs at 3.53 Å and in none at 3.93 Å. An element's sites are numbered as they come in the structure. The real crystal's pattern can be another.", "It isn't an altermagnet, since a translation takes one spin's atoms to the other's, which makes the two spins' bands the same at every k-point. None of the orders that were searched is one."]}}